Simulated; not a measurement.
{"formula": "LaRhSi2", "space_group": "R-3m", "property": "relaxed structure and formation energy", "method": {"name": "r²SCAN", "program": "dft", "known_error": "On alloys and other crystals with few anions or none in our tests, it missed measured formation enthalpies by 0.05 eV per atom and volumes by 1.5% on average. Its competing phases and elements may have used any of our builds. Put on one zero, their energies agreed within 0.13 meV per atom in nine of ten, but about one magnetic run in fifty ended in another state."}, "notes": ["A learned potential took the relaxation's first steps, and DFT finished it. No distortion of lower symmetry was looked for, except any that an order of spins or orbitals brings, so the crystal may be unstable against one.", "The hull is built from a list of measured and predicted phases of these elements, in the same method. Most of those were relaxed by a learned potential and then loosely by DFT, which in a few left the potential's cell as it was.", "In our tests the cohesive energies of 22 transition metals missed by 0.4 eV per atom on average, and a compound carries its elements' errors in proportion.", "The states at the Fermi level are averaged over about 0.1 eV.", "The formation energy is relative to double hcp La, fcc Rh and diamond Si."], "structure": {"cell": {"a": 4.095, "c": 16.015}, "sites": [["La", "3a", 0, 0, 0], ["Rh", "3b", 0, 0, 0.5], ["Si", "6c", 0, 0, 0.206]], "relaxed_in": "r²SCAN", "before_relaxation": {"source": "a calculated one from the Alexandria database", "space_group": "C2/m", "cell": {"a": 7.066, "b": 4.173, "c": 5.809, "beta": 114.78}, "sites": [["La", "2a", 0, 0, 0], ["Rh", "2d", 0, 0.5, 0.5], ["Si", "4i", 0.2052, 0, 0.622]]}}, "values": {"formation_energy_eV_per_atom": -0.969, "energy_above_hull_meV_per_atom": 25, "cohesive_energy_eV_per_atom": 5.65, "band_gap_eV": 0.0, "states_at_fermi_level_per_eV_per_atom": 0.4, "unenhanced_sommerfeld_coefficient_mJ_per_K2_per_mol_of_atoms": 0.93, "density_g_per_cm3": 6.38, "volume_Å3_per_atom": 19.38, "magnetic_order": "none", "dimensions_of_bonding": 3, "is_polar": false, "nearest_neighbours_Å": {"Rh–Si": 2.45, "La–Si": 3.12}, "neighbours": {"La": "8 Si (6 at 3.12 and 2 at 3.30 Å) and 6 Rh at 3.57 Å", "Rh": "6 Si at 2.45 Å and 6 La at 3.57 Å", "Si": "3 Rh at 2.45 Å, 3 Si at 2.68 Å and 4 La (3 at 3.12 and 1 at 3.30 Å)"}, "lowest_mixture_of_other_formulas": [{"formula": "La2Rh3Si5", "space_group": "Ibam", "share_of_atoms": 0.625, "formation_energy_eV_per_atom": -0.997, "structure_is_from": "the Materials Project"}, {"formula": "La2RhSi3", "space_group": "P6/mmm", "share_of_atoms": 0.375, "formation_energy_eV_per_atom": -0.989, "structure_is_from": "the Materials Project"}], "energy_above_that_mixture_meV_per_atom": 25}, "measured": ["Measured on LaRhSi2 (oC16 (CeNiSi2 type), Cmcm): band gap 0 eV (a metal, no gap)."], "notes_on_the_results": {"notes": ["The crystal's relaxation began in space group C2/m with 4 atoms in the primitive cell, and ended within 0.03 Å of the higher symmetry of space group R-3m.", "Another structure of this formula, one built by analogy with a form of PrRhSi₂, in space group Cmcm, lies 20 meV per atom below the crystal. That structure has a formation energy of −0.989 eV per atom and 19.3 Å³ per atom, and is listed with 8 atoms in its primitive cell. On its own mesh of k-points, that structure's gap is zero in r²SCAN.", "No lower state came from starting with parallel or opposed spins."]}, "run_times": {"relaxation_and_ground_state": ["The learned potential PET-MAD, first guess at the structure, which DFT may not use (4 atoms): 16 s on 4 vCPUs (AMD EPYC).", "r²SCAN single point, 10 runs: from 10 s (4 atoms, 450 k-points, light settings) to 20 s (8 atoms, 225 k-points, spin-polarised, light settings) on 4 vCPUs (Intel Xeon), summing to 2.3 min.", "r²SCAN single point, 3 runs (8 atoms, spin-polarised, light settings): from 5 s (250 k-points) to 11 s (270 k-points) on 16 vCPUs, summing to 21 s.", "r²SCAN relaxation (4 atoms, 486 k-points, 7 steps): 37 s on 4 vCPUs (Intel Xeon).", "r²SCAN relaxation (4 atoms, 2,816 k-points, 6 steps): 30 s on 16 vCPUs (Intel Xeon).", "r²SCAN single point with band energies (4 atoms, 540 k-points, bands at 702 k-points): 8 s on 16 vCPUs (Intel Xeon).", "Together these used 28 vCPU-minutes."]}}